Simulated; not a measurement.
{"formula": "Nb2RhIrSn2", "space_group": "Pm", "property": "Mössbauer parameters", "of": {"nucleus": "119Sn"}, "method": {"name": "r²SCAN", "program": "dft", "known_error": "In our tests its isomer shifts missed 27 measured ones by 0.12 mm/s on average, and its splittings were typically a quarter off, and too large for tin(II)."}, "notes": ["The parameters are for atoms at rest. Velocities are for the γ ray of 23.87 keV. The splitting has the sign of eQVzz, for the excited level's tabulated quadrupole moment Q of −132 mb (Stone, IAEA, INDC(NDS)-0833, 2021). A site's number counts its element's sites in the structure's order.", "The isomer shift is against CaSnO₃ or SnO₂, from the density at the nucleus by a straight line that is fitted to the measured shifts of 27 sites. How well it ranks similar crystals hasn't been tested.", "Spin–orbit coupling is left out, which can move the gradients at and beside Ir and Sn. In our tests it moved some heavy elements' by next to nothing, and Bi's in Bi₂Se₃ by over half.", "Where the asymmetry is near 1, the signs and Vzz's axis say little.", "The remaining notes are on the crystal's structure and ground state.", "In an intermetallic compound, boride, carbide or silicide of a transition metal, the gap in r²SCAN can be too wide as well as too narrow."], "structure": {"cell": {"a": 7.575, "b": 4.373, "c": 14.502, "beta": 100.02}, "sites": [["Nb", "1a", 0, 0, 0], ["Nb", "1a", 0.2492, 0, 0.7493], ["Nb", "1a", 0.4988, 0, 0.4987], ["Nb", "1a", 0.7495, 0, 0.2492], ["Nb", "1b", 0.0013, 0.5, 0.4998], ["Nb", "1b", 0.2508, 0.5, 0.2499], ["Nb", "1b", 0.5007, 0.5, 1], ["Nb", "1b", 0.7512, 0.5, 0.7497], ["Rh", "1a", 0.0626, 0, 0.1874], ["Rh", "1a", 0.5628, 0, 0.6868], ["Rh", "1a", 0.8125, 0, 0.4366], ["Rh", "1b", 0.563, 0.5, 0.1875], ["Ir", "1a", 0.3129, 0, 0.9373], ["Ir", "1b", 0.0624, 0.5, 0.6868], ["Ir", "1b", 0.3125, 0.5, 0.4366], ["Ir", "1b", 0.8128, 0.5, 0.9374], ["Sn", "1a", 0.1216, 0, 0.3734], ["Sn", "1a", 0.3755, 0, 0.1262], ["Sn", "1a", 0.6245, 0, 0.8731], ["Sn", "1a", 0.8715, 0, 0.623], ["Sn", "1b", 0.1256, 0.5, 0.8748], ["Sn", "1b", 0.3786, 0.5, 0.6254], ["Sn", "1b", 0.6281, 0.5, 0.3743], ["Sn", "1b", 0.8759, 0.5, 0.1263]], "relaxed_in": "r²SCAN", "starting_structure": "a calculated one from the Open Quantum Materials Database"}, "values": {"sites": {"Sn1": {"isomer_shift_mm_per_s": 1.43, "quadrupole_splitting_mm_per_s": -0.15, "Vzz_1e21_V_per_m2": 1.6, "asymmetry": 0.82, "Vzz_axis": "along b"}, "Sn2": {"isomer_shift_mm_per_s": 1.45, "quadrupole_splitting_mm_per_s": -0.08, "Vzz_1e21_V_per_m2": 0.99, "asymmetry": 0.3, "Vzz_axis": "towards a neighbouring Ir"}, "Sn3": {"isomer_shift_mm_per_s": 1.4, "quadrupole_splitting_mm_per_s": 0.1, "Vzz_1e21_V_per_m2": -1.18, "asymmetry": 0.06, "Vzz_axis": "along c (towards a neighbouring Rh)"}, "Sn4": {"isomer_shift_mm_per_s": 1.42, "quadrupole_splitting_mm_per_s": 0.15, "Vzz_1e21_V_per_m2": -1.62, "asymmetry": 0.78, "Vzz_axis": "at 34° to its shortest bond (to Rh)"}, "Sn5": {"isomer_shift_mm_per_s": 1.37, "quadrupole_splitting_mm_per_s": -0.04, "Vzz_1e21_V_per_m2": 0.43, "asymmetry": 0.1, "Vzz_axis": "at 49° to its shortest bond (to Ir)"}, "Sn6": {"isomer_shift_mm_per_s": 1.42, "quadrupole_splitting_mm_per_s": -0.15, "Vzz_1e21_V_per_m2": 1.66, "asymmetry": 0.9, "Vzz_axis": "at 88° to its shortest bond (to Rh)"}, "Sn7": {"isomer_shift_mm_per_s": 1.45, "quadrupole_splitting_mm_per_s": -0.13, "Vzz_1e21_V_per_m2": 1.52, "asymmetry": 0.35, "Vzz_axis": "towards a neighbouring Ir"}, "Sn8": {"isomer_shift_mm_per_s": 1.45, "quadrupole_splitting_mm_per_s": -0.09, "Vzz_1e21_V_per_m2": 1.12, "asymmetry": 0.29, "Vzz_axis": "towards a neighbouring Ir"}}, "mean_isomer_shift_mm_per_s": 1.42}, "ground_state": {"method": "r²SCAN", "program": "dft", "energy_above_hull_meV_per_atom": 0, "magnetic_order": "none"}, "notes_on_the_results": {"notes": ["By Löwdin's projections, Sn1's valence shell holds 1.32 s and 2.99 p electrons, of which the p orbital along the axis of Vzz holds 0.99 electrons, and the two across it 1.00 each on average; Sn4's valence shell holds 1.32 s and 2.99 p electrons, of which the p orbital along the axis of Vzz holds 1.00 electrons, and the two across it 0.99 each on average; Sn6's valence shell holds 1.32 s and 3.00 p electrons, of which the p orbital along the axis of Vzz holds 0.99 electrons, and the two across it 1.00 each on average. These counts move charge from anions to cations, so they compare only between sites with like neighbours, and to about 0.03 electron. In our tests an imbalance of under 0.2 electron followed the gradient poorly. In a few test crystals an s electron was worth about +3.6 mm/s of shift, and a p electron −0.4."]}, "run_times": {"this_property": ["r²SCAN single point with electric field gradients (24 atoms, 80 k-points): 35 s on 16 vCPUs (AMD EPYC).", "r²SCAN single point (24 atoms, 80 k-points): 51 s on 16 vCPUs (AMD EPYC).", "Together these used 23 vCPU-minutes."]}}